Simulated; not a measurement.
{"formula": "BiRuSe", "space_group": "P2_1/c", "property": "Bader charges", "method": {"name": "r²SCAN, with Bader's analysis of the density", "program": "our DFT code", "known_error": "In our tests on over 100 crystals, our DFT code's and VASP's mean charges of an element differed by 0.01 e in the median, and by about 0.3 e at most, in perchlorates, where our DFT code's match a calculation with all the electrons."}, "notes": ["A Bader charge is not an oxidation state: in a salt it's usually smaller, and in an alloy it also counts how the atoms share the space.", "Our own script averages the atoms' charges, and gives any maximum of the density on a bond between two like atoms of a non-metal or metalloid to those atoms.", "The values leave out spin–orbit coupling.", "The remaining notes are on the crystal's structure and ground state.", "Without spin–orbit coupling, the gap in r²SCAN of a compound of Pb, Bi or Po can be far wider than the real one, as it is in PbTe and Bi₂Te₃."], "structure": {"cell": {"a": 6.55, "b": 6.444, "c": 6.568, "beta": 113.34}, "sites": [["Bi", "4e", 0.145, 0.1375, 0.3749], ["Ru", "4e", 0.2966, 0.5123, 0.3024], ["Se", "4e", 0.3524, 0.6356, 0.6761]], "relaxed_in": "r²SCAN", "starting_structure": "a calculated one, made by putting other elements into a structure from the Materials Project or the Crystallography Open Database and relaxing it with the learned potential PET-OMat"}, "values": {"mean_charges_e": {"Bi": 0.43, "Ru": 0.0, "Se": -0.43}, "mean_basin_volumes_Å3": {"Bi": 24.8, "Ru": 17.2, "Se": 21.7}}, "ground_state": {"method": "r²SCAN", "program": "our DFT code", "energy_above_hull_meV_per_atom": 0, "magnetic_order": "none"}, "run_times": {"this_property": ["Our DFT code, r²SCAN single point with Bader charges (12 atoms, 150 k-points): 39 s on 4 vCPUs (AMD EPYC)."]}}